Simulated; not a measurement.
{"fragment": "SiH2Cl2", "formula": "SiH2Cl2", "covered_by": "Ir*, 30 in the cell, or 19.1 a nm²", "face": "IrSi(011)", "about": "Part of a network of reactions for the thermal atomic layer deposition of IrSi on itself. The slab was cut from the crystal at rev-vdW-DF2's lattice (a = 5.556, b = 3.295, c = 6.265 Å), and is 7.4 Å thick, with its lowest 50% of atoms held and Si outermost. In rev-vdW-DF2 it had the lowest surface energy, by only 1 to 3%, of 38 endings of 9 low-index faces that aren't polar, each in its smallest cell, at chemical potentials midway between those of the film's equilibria with its two neighbouring solids. In rev-vdW-DF2's tests of this slab with Cl, CO and an adatom, a finer k-mesh than the energies' moved an energy of adsorption by up to 0.03 eV (1.6%), and more held layers by 0.07 eV (4.1%), where the percentages are of those energies' mean size.", "method": "Plane-wave PAW DFT in our DFT code. rev-vdW-DF2 made the structures and vibrations, from starts that learned potentials proposed, and r²SCAN+rVV10, optB88-vdW and RPBE are single points on those structures. optB88-vdW is close kin to rev-vdW-DF2, so their agreement shows little. RPBE has no dispersion, so it binds large fragments too weakly, to the slab and to each other. A star marks what is adsorbed. Energies are electronic, with no zero-point energy unless they say so. PET-MAD ran with D3 dispersion. The slab is Ir48Si48, with its lowest 48 atoms held, in a cell of 1.57 nm² by 27.5 Å, with a dipole correction. Its k-mesh is 2×2 shifted for structures and 2×2 shifted for energies, which are extrapolated from a Gaussian smearing of 0.2 eV. Each energy had a search for lower electronic states. rev-vdW-DF2's also tested for a magnet, and the other methods have spin only where it found one. In a bond or a structure the slab's atoms are marked (s) and the layer's (l), and z is from the slab's highest atom under the layer alone. Atoms count as bonded within 1.22 times the sum of their covalent radii plus 0.1 Å, and hollows of different stacking aren't told apart. Wavenumbers are with the slab held still, so by the reduced mass the stretch of a bond to one of its atoms is too low, by up to about half where that atom is much the lighter. The layer is held still too, so the stretch of a heavy atom's bond to one of its light atoms can be several times too low. The layer serves as the surface. Its atoms stay near their places in the lowest arrangement found in which all touch the slab, and none of the slab's moves by over about 1.8 Å. Each energy is taken against that layer alone. Whatever the equation names is added to the whole layer. Whether such a layer would form, or last at a process's temperature, isn't tested here.", "the_layer_alone_in_rev-vdW-DF2": {"copies_by_their_bonds": {"Ir to 1 Si": 10, "Ir to 1 Ir and 2 Si": 6, "no bond to the slab": 4, "Ir to 1 Ir": 2, "Ir to 1 Ir and 1 Si": 2, "Ir to 2 Ir and 1 Si": 2, "Ir to 4 Ir and 2 Si": 2, "Ir to 4 Ir and 3 Si": 2}, "contacts_of_bonding_length_between_copies": {"Ir–Ir": 92}}, "known_errors": ["Against 9 binding energies of H, O and small molecules on Ru, Rh and Ir, derived from measurements, the mean absolute error was 0.33 eV (29% of the mean size) in rev-vdW-DF2, 0.49 (43%) in r²SCAN+rVV10, 0.33 (29%) in optB88-vdW and 0.29 (25%) in RPBE. In rev-vdW-DF2, all of them were too strong. RPBE's error is mostly that of NH₃ and two alkanes, which it binds too weakly or not at all. In rev-vdW-DF2, 7 differences between them of over 0.2 eV (0.61 on average) were 25% off, and 100% had the right sign. So rev-vdW-DF2 missed our pass mark (0.2 eV and 25%, with differences under 50% off and 85% right in sign). Trends between faces are barely tested. No measured case had a halogen, a precursor or a large ligand, or was on Mo or a compound.", "That check is of clean faces. Among spectators only two values were checked, water's binding among O on Ru and CO's barrier to burning among O on Rh (with 0.44 of a layer, against the measured 0.5), and the mean absolute error was 0.18 eV (20% of the mean size) in rev-vdW-DF2, 0.33 (37%) in r²SCAN+rVV10, 0.18 (21%) in optB88-vdW and 0.27 (30%) in RPBE. These are too few for a pass.", "A lower arrangement may exist. A fragment that is no step's reactant has seldom had such a start.", "Of 161 random states and tops on covered faces, a search twice as long from another seed found one lower by over 0.1 eV for 29 (18%), by 1.12 eV at most, and only a higher one for 25. It found one for 1 of the 2 that had none.", "In 14 random cases with no spin in the narrower cells, VASP's r²SCAN+rVV10 gave the saddles' heights over their two ends within 0.008 eV of this program's on average (1.0% of their mean size), and 0.04 eV at worst."], "search": "The learned potential PET-MAD relaxed 112 starts, and then 64 changes to the lowest. The starts brought the free molecule down onto the layer, so a lower form may lie behind a barrier. Another learned potential relaxed the lowest again, with more starts. DFT relaxed 5 of the proposed structures.", "reaction": "SiH2Cl2(g) → SiH2Cl2*", "its_energy_eV": {"covered": {"rev-vdW-DF2": -0.74, "r²SCAN+rVV10": -0.89, "optB88-vdW": -0.76, "RPBE": 0.14, "range": "1.03 eV, 163% of their mean size (0.15 eV without RPBE)", "signs": "differ, but only by RPBE's"}}, "in_rev-vdW-DF2": {"bonded": "Cl to 1 Ir", "bonds_to_the_slab_Å": {"Cl5–Ir(l)": [2.53]}, "own_bonds_Å": {"Cl1–Si2": 2.06, "Si2–H3": 1.48, "Si2–H4": 1.48, "Si2–Cl5": 2.1}, "bader_charge_e": 0.1, "bader_charges_e": {"Cl1": -0.71, "Si2": 2.7, "H3": -0.62, "H4": -0.61, "Cl5": -0.66}, "work_function_eV": {"the_layer_alone": 5.57, "with_it": 4.9}, "wavenumbers_cm-1": "35 37 51 77 93 131 178 455 523 531 662 789 860 2177 2220", "structure_Å": "Cl1 0.00 0.00 4.84; Si2 -1.94 -0.39 5.41; H3 -1.96 -0.58 6.88; H4 -2.49 -1.49 4.58; Cl5 -3.13 1.31 5.06; Ir(l) -2.99 1.81 2.58"}, "notes": ["So that value says nothing of the layer's effect, and isn't given."], "doubts": ["Some of these results are doubtful; see the notes after them."], "notes_on_the_results": {"doubts": ["SiH2Cl2* moves distant atoms of the slab or the layer by up to 0.41 Å, so its energy may include a change of the face itself.", "On PET-MAD 74 of 112 starts of SiH2Cl2* broke up, so it may split as it lands. Its state is only the lowest that stayed whole."]}, "run_times": ["a search for a fragment's layers with the learned potential PET-MAD (132 atoms): 4,849 s on 16 vCPUs (AMD EPYC).", "anneals by molecular dynamics, and relaxations with a learned potential, and not DFT (126 atoms): 136 s on one shared H100.", "relaxations with a learned potential, and not DFT, 2 runs (126 to 131 atoms): 2 to 20 s each on one shared H100.", "rev-vdW-DF2 relaxation of a slab in our DFT code, 10 runs (126 to 131 atoms): 375 to 1,646 s each on 16 vCPUs (AMD EPYC, Intel Xeon).", "rev-vdW-DF2 single point on a slab in our DFT code, with a search for lower electronic states, 4 runs (126 to 131 atoms): 56 to 1,202 s each on 16 vCPUs (AMD EPYC, Intel Xeon).", "a search for a fragment's poses with the learned potential PET-MAD (131 atoms): 860 s on 16 vCPUs (AMD EPYC).", "r²SCAN+rVV10 single point on a slab in our DFT code, with a search for lower electronic states, 2 runs (126 to 131 atoms): 240 to 245 s each on 16 vCPUs (AMD EPYC).", "optB88-vdW single point on a slab in our DFT code, with a search for lower electronic states, 2 runs (126 to 131 atoms): 52 to 142 s each on 16 vCPUs (AMD EPYC, Intel Xeon).", "RPBE single point on a slab in our DFT code, with a search for lower electronic states, 2 runs (126 to 131 atoms): 50 to 150 s each on 16 vCPUs (AMD EPYC, Intel Xeon).", "rev-vdW-DF2 force constants of an adsorbate by finite differences in our DFT code (131 atoms): 797 s on 16 vCPUs (AMD EPYC)."]}